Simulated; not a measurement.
{"material": "amorphous SiO₂/largely crystalline HfO₂ with an oxide layer of 75% Nb and 25% Ba", "family": "dipole layers between amorphous silica and largely crystalline hafnia", "design": {"dopant": "Nb", "codopant": "Ba", "share": 25}, "added_cations_1e14_per_cm2": {"Ba": 1.81, "Nb": 5.44}, "method": "Learned potentials made this structure. NEP89 quenched the two films, and PET-MAD relaxed them, and then, with every mass set to 25 u, melted the middle of the stack at 5000 K, held it at 3200 K for 4.5 ps, cooled it to 1400 K in 9 ps and then to 100 K, and relaxed it. r²SCAN at 500 eV (PAW, Γ point, dipole correction) then relaxed it for up to 12 steps, towards 0.12 eV/Å. Atoms tagged 0 stayed where the potentials put them, and those tagged 2 moved as one body. The undoped stacks' and crystalline oxides' values were calculated beforehand in the DFT code, with the same PAW files. A threshold shift is the vacuum step of a blank, which is the same stack with a layer of HfO₂, less this stack's.", "check_against_measurements": "This method missed its check: for six elements, differences between mean shifts were 0.32 V off, where 0.25 was allowed and predicting no change gives 0.44. That supports a large change's direction, and not its size. The other quantities are unchecked. No measured shift was compared for Ba. No measured shift was compared for Nb.", "limits": "There is no silicon channel, gate metal or fixed charge, and the layer was put at the interface by hand. The potentials have no explicit long-range electrostatics. PET-MAD's energies favour large dipoles more than r²SCAN's do, so it probably exaggerates differences between layers. The slab's free faces can set its gap. The melt's height is fixed by an assumed volume for each oxide, which the added thickness mostly repeats.", "note": "This is one small glass. Its step scatters from glass to glass by 0.6 to 1.2 V, depending on the layer, so only the mean of many is a prediction. A state's shares are as the DFT code divides it among the atoms, and another division would give other shares.", "zero_of_the_shifts": "The blank only adds HfO₂ to HfO₂, which should shift nothing, yet its vacuum step lies 0.26 ± 0.05 V from that of the stack with no layer, for an unknown cause. So the zero of these shifts is unsure by about that much, and those from the blank were mostly more negative than the measured ones.", "threshold_shift_of_all_cells_V": {"mean": -0.672, "standard_error": 0.066, "cells": 127, "mean_from_the_stack_with_no_layer": -0.406}, "r2SCAN": {"vacuum_step_hafnia_less_silica_eV": -0.94, "slab_gap_eV": 3.438, "highest_filled_state_shares": {"O": 0.96, "Si": 0.0, "Hf": 0.04, "Nb": 0.0, "Ba": 0.0}, "lowest_empty_state_shares": {"O": 0.32, "Si": 0.0, "Hf": 0.06, "Nb": 0.62, "Ba": 0.0}, "threshold_shift_V": -0.72, "largest_force_left_eV_per_angstrom": 0.059, "dopants": {"Ba": {"effective_coordination_number": 6.56, "oxygen_bond_angstrom": 2.759, "share_of_its_oxygens_on_Si": 0.57, "share_of_its_oxygens_on_Hf": 0.64}, "Nb": {"effective_coordination_number": 4.8, "oxygen_bond_angstrom": 1.931, "share_of_its_oxygens_on_Si": 0.22, "share_of_its_oxygens_on_Hf": 0.7}}, "Si_O_Si_bridges": 43, "oxygens_on_one_Si": 10, "O_O_bonds": 0}, "structure_from_the_learned_potentials": {"cell_angstrom": [10.5, 10.5, 30.0], "elements": "O O O O O O Si O O O O Si O Si O O O O O O Si Si O O O Si O O Si Si O O Si O O O Si Si O O O Si O Si O Si O O O O O Si Si Si O O Si Si O Si O Si O Si O O O Si O O O Si O Hf Hf O O Hf O Hf Hf O O Hf O O Hf O O O O O Hf Hf Hf O O O O O O Hf O Hf O O O Hf O Hf O Hf Hf Hf O O Hf O O O O O O Hf O O O O O O O O Hf O O O Hf Hf O O Hf Hf O O Nb O Nb O O Nb O O Nb O O O O O Ba O O O Nb Nb O O Ba O O", "tags": "0111001010010010101010111001010000101100101101000110011100100100110111011222112211222222211111112221222212221112211111212111122211211221212221111111111111111111111111111", "positions_angstrom": [[5.513, 0.102, 5.676], [9.418, 0.602, 9.773], [0.138, 6.966, 12.019], [6.197, 7.096, 10.543], [1.048, 9.253, 6.44], [4.401, 6.578, 8.565], [4.331, 3.555, 9.806], [0.268, 1.223, 5.635], [4.027, 0.524, 12.454], [9.171, 1.807, 7.621], [7.974, 6.078, 5.507], [4.579, 0.755, 10.945], [6.774, 4.021, 6.485], [9.333, 6.546, 8.249], [8.114, 0.88, 12.183], [2.059, 8.61, 8.754], [9.082, 8.991, 11.213], [5.366, 3.629, 8.567], [9.297, 6.693, 9.847], [2.837, 3.448, 9.127], [5.126, 7.67, 9.498], [8.251, 4.642, 6.286], [4.296, 4.706, 10.973], [8.02, 6.781, 12.228], [3.489, 4.392, 13.723], [6.03, 10.327, 8.69], [4.247, 4.987, 6.522], [5.945, 0.067, 10.303], [10.263, 1.562, 8.774], [2.69, 9.164, 10.113], [8.074, 7.434, 7.694], [4.642, 2.486, 6.268], [9.298, 1.867, 6.001], [9.106, 3.44, 5.564], [0.076, 0.643, 12.047], [2.879, 0.58, 6.175], [6.056, 9.042, 14.418], [1.218, 5.79, 12.112], [4.71, 0.629, 8.15], [7.489, 8.835, 5.58], [1.52, 2.808, 14.933], [4.408, 0.924, 6.56], [1.717, 9.236, 11.393], [1.954, 4.278, 14.479], [7.22, 0.104, 7.637], [3.998, 5.333, 12.434], [5.75, 8.758, 8.453], [9.016, 5.047, 7.675], [2.831, 7.26, 6.619], [2.019, 2.348, 11.498], [3.208, 0.229, 10.134], [1.318, 0.357, 6.556], [1.547, 7.996, 7.346], [1.613, 3.346, 10.273], [2.744, 6.372, 12.3], [1.258, 4.843, 10.798], [7.268, 7.373, 6.261], [4.265, 6.544, 6.943], [6.157, 8.59, 12.831], [5.257, 3.793, 6.954], [1.049, 0.831, 8.092], [6.439, 7.152, 12.154], [5.643, 7.14, 6.3], [7.098, 10.354, 6.025], [4.812, 2.305, 10.68], [3.994, 8.297, 10.458], [0.276, 7.023, 7.629], [9.26, 0.102, 11.294], [5.378, 6.095, 12.889], [0.269, 2.879, 9.517], [8.124, 0.929, 5.363], [9.242, 7.381, 11.32], [4.004, 9.529, 19.058], [0.517, 1.811, 24.206], [0.518, 7.066, 24.204], [5.77, 2.964, 24.628], [9.303, 2.022, 21.041], [2.441, 3.319, 19.106], [9.271, 8.215, 24.629], [9.268, 9.651, 23.1], [0.392, 0.893, 20.442], [0.801, 9.897, 18.988], [2.262, 8.213, 24.63], [7.517, 7.067, 24.209], [7.517, 0.561, 22.62], [4.017, 0.561, 22.618], [2.268, 4.4, 23.108], [5.768, 8.215, 24.637], [9.268, 5.773, 24.578], [4.125, 4.778, 18.817], [2.485, 2.579, 17.325], [5.701, 7.661, 17.537], [0.188, 9.631, 15.357], [7.831, 7.149, 16.783], [7.709, 0.623, 20.549], [5.86, 2.95, 17.143], [7.521, 3.288, 22.813], [4.018, 5.813, 22.622], [0.521, 5.804, 22.625], [9.565, 4.693, 20.593], [0.519, 3.278, 22.815], [4.017, 7.064, 24.209], [5.765, 0.523, 24.574], [2.266, 9.648, 23.099], [4.436, 2.187, 19.402], [0.518, 8.528, 22.806], [2.27, 5.771, 24.579], [5.769, 4.404, 23.103], [5.388, 7.352, 20.417], [3.918, 0.553, 20.528], [5.573, 4.479, 20.898], [5.767, 9.652, 23.105], [9.271, 4.402, 23.107], [9.277, 9.193, 18.778], [1.25, 5.07, 18.618], [2.311, 4.638, 20.946], [0.868, 6.468, 16.975], [5.781, 10.182, 20.952], [2.266, 2.96, 24.636], [7.066, 2.371, 19.839], [4.018, 3.286, 22.818], [2.415, 7.189, 20.526], [7.191, 9.981, 18.891], [4.063, 5.876, 20.574], [0.463, 2.544, 18.934], [9.266, 0.521, 24.573], [4.019, 8.535, 22.82], [0.517, 0.554, 22.621], [9.288, 9.758, 20.945], [2.239, 1.822, 20.528], [7.516, 5.814, 22.625], [7.849, 7.645, 18.814], [8.999, 3.204, 19.346], [9.268, 2.963, 24.633], [5.766, 5.773, 24.577], [2.556, 7.595, 17.764], [7.518, 1.817, 24.202], [0.652, 5.881, 20.365], [7.517, 8.535, 22.818], [2.266, 0.518, 24.571], [4.017, 1.813, 24.204], [0.573, 2.145, 16.673], [2.293, 9.844, 20.986], [0.221, 7.488, 19.12], [5.758, 3.642, 19.116], [9.215, 0.778, 18.95], [7.429, 3.666, 16.394], [0.894, 4.873, 13.404], [1.214, 0.305, 16.619], [8.271, 0.82, 14.099], [7.561, 2.672, 14.827], [9.14, 3.114, 17.18], [5.956, 8.527, 19.098], [9.479, 6.057, 16.723], [6.915, 5.406, 16.01], [7.398, 4.455, 18.544], [6.587, 0.102, 14.633], [9.252, 8.879, 16.816], [4.275, 6.628, 15.702], [1.98, 5.238, 15.797], [1.017, 7.88, 15.574], [9.105, 9.661, 14.045], [2.178, 8.609, 19.252], [1.952, 0.465, 12.259], [7.021, 8.005, 15.197], [9.728, 1.214, 15.286], [3.818, 0.919, 15.604], [1.728, 10.46, 13.991], [4.569, 9.03, 14.984]]}, "structure_after_r2SCAN": {"cell_angstrom": [10.5, 10.5, 30.0], "elements": "O O O O O O Si O O O O Si O Si O O O O O O Si Si O O O Si O O Si Si O O Si O O O Si Si O O O Si O Si O Si O O O O O Si Si Si O O Si Si O Si O Si O Si O O O Si O O O Si O Hf Hf O O Hf O Hf Hf O O Hf O O Hf O O O O O Hf Hf Hf O O O O O O Hf O Hf O O O Hf O Hf O Hf Hf Hf O O Hf O O O O O O Hf O O O O O O O O Hf O O O Hf Hf O O Hf Hf O O Nb O Nb O O Nb O O Nb O O O O O Ba O O O Nb Nb O O Ba O O", "tags": "0111001010010010101010111001010000101100101101000110011100100100110111011222112211222222211111112221222212221112211111212111122211211221212221111111111111111111111111111", "positions_angstrom": [[5.513, 0.102, 5.676], [9.484, 0.574, 9.793], [0.242, 6.879, 12.078], [6.283, 7.109, 10.49], [1.048, 9.253, 6.44], [4.401, 6.578, 8.565], [4.336, 3.558, 9.789], [0.268, 1.223, 5.635], [4.165, 0.539, 12.472], [9.171, 1.807, 7.621], [7.974, 6.078, 5.507], [4.664, 0.768, 10.961], [6.774, 4.021, 6.485], [9.333, 6.546, 8.249], [8.226, 0.692, 12.243], [2.059, 8.61, 8.754], [9.244, 8.912, 11.174], [5.366, 3.629, 8.567], [9.397, 6.64, 9.84], [2.837, 3.448, 9.127], [5.158, 7.654, 9.491], [8.251, 4.642, 6.286], [4.392, 4.76, 10.88], [8.143, 6.66, 12.152], [3.732, 4.274, 13.571], [6.03, 10.327, 8.69], [4.247, 4.987, 6.522], [6.004, 0.085, 10.294], [10.263, 1.562, 8.774], [2.731, 9.128, 10.104], [8.074, 7.434, 7.694], [4.642, 2.486, 6.268], [9.298, 1.867, 6.001], [9.106, 3.44, 5.564], [0.159, 0.625, 12.098], [2.879, 0.58, 6.175], [6.503, 8.848, 14.432], [1.342, 5.722, 12.17], [4.71, 0.629, 8.15], [7.489, 8.835, 5.58], [1.89, 2.608, 14.811], [4.408, 0.924, 6.56], [1.717, 9.213, 11.34], [2.266, 4.113, 14.408], [7.22, 0.104, 7.637], [4.136, 5.331, 12.362], [5.75, 8.758, 8.453], [9.016, 5.047, 7.675], [2.831, 7.26, 6.619], [2.071, 2.321, 11.467], [3.265, 0.2, 10.193], [1.318, 0.357, 6.556], [1.547, 7.996, 7.346], [1.627, 3.328, 10.271], [2.857, 6.338, 12.304], [1.315, 4.812, 10.834], [7.268, 7.373, 6.261], [4.265, 6.544, 6.943], [6.448, 8.556, 12.803], [5.257, 3.793, 6.954], [1.049, 0.831, 8.092], [6.594, 7.12, 12.088], [5.643, 7.14, 6.3], [7.098, 10.354, 6.025], [4.828, 2.318, 10.672], [4.032, 8.269, 10.467], [0.276, 7.023, 7.629], [9.372, 0.024, 11.303], [5.515, 6.091, 12.818], [0.27, 2.879, 9.52], [8.124, 0.929, 5.363], [9.383, 7.307, 11.32], [4.66, 9.255, 18.927], [1.238, 1.486, 24.08], [1.239, 6.741, 24.078], [6.491, 2.639, 24.501], [10.01, 1.712, 20.93], [3.115, 3.032, 18.953], [9.992, 7.891, 24.502], [9.989, 9.326, 22.974], [1.101, 0.588, 20.323], [1.483, 9.575, 18.873], [2.983, 7.889, 24.504], [8.238, 6.742, 24.083], [8.238, 0.237, 22.493], [4.738, 0.237, 22.491], [2.988, 4.075, 22.981], [6.489, 7.89, 24.51], [9.989, 5.448, 24.451], [4.804, 4.493, 18.686], [3.093, 2.334, 17.153], [6.32, 7.456, 17.447], [0.662, 9.385, 15.279], [8.368, 6.944, 16.663], [8.413, 0.349, 20.432], [6.555, 2.727, 17.05], [8.242, 2.963, 22.686], [4.738, 5.488, 22.496], [1.242, 5.48, 22.498], [10.264, 4.397, 20.535], [1.24, 2.954, 22.689], [4.738, 6.739, 24.082], [6.486, 0.199, 24.448], [2.987, 9.324, 22.973], [5.131, 1.886, 19.282], [1.238, 8.204, 22.68], [2.991, 5.446, 24.452], [6.49, 4.079, 22.977], [6.048, 7.068, 20.324], [4.607, 0.25, 20.403], [6.26, 4.175, 20.774], [6.488, 9.327, 22.978], [9.992, 4.077, 22.98], [9.943, 8.893, 18.698], [1.881, 4.773, 18.518], [3.014, 4.329, 20.813], [1.353, 6.242, 16.922], [6.482, 9.849, 20.807], [2.986, 2.636, 24.509], [7.775, 2.09, 19.717], [4.739, 2.962, 22.692], [3.111, 6.886, 20.368], [7.894, 9.713, 18.78], [4.76, 5.563, 20.458], [1.141, 2.245, 18.84], [9.987, 0.196, 24.446], [4.739, 8.21, 22.693], [1.238, 0.23, 22.494], [9.976, 9.441, 20.824], [2.943, 1.513, 20.371], [8.237, 5.489, 22.498], [8.477, 7.356, 18.736], [9.692, 2.951, 19.269], [9.989, 2.638, 24.506], [6.487, 5.448, 24.451], [3.168, 7.305, 17.613], [8.239, 1.493, 24.076], [1.352, 5.589, 20.264], [8.238, 8.211, 22.692], [2.987, 0.194, 24.445], [4.737, 1.489, 24.077], [1.129, 1.856, 16.613], [2.993, 9.54, 20.87], [0.851, 7.169, 18.996], [6.44, 3.338, 18.991], [9.928, 0.477, 18.838], [8.104, 3.521, 16.33], [1.116, 4.768, 13.458], [1.792, 0.024, 16.497], [8.72, 0.604, 14.126], [8.198, 2.522, 14.772], [9.809, 2.914, 17.126], [6.67, 8.252, 19.038], [9.974, 5.767, 16.611], [7.425, 5.207, 15.945], [8.072, 4.212, 18.475], [7.056, -0.108, 14.734], [9.785, 8.597, 16.729], [4.819, 6.305, 15.697], [2.436, 5.002, 15.75], [1.5, 7.636, 15.514], [9.542, 9.449, 13.967], [2.892, 8.322, 19.109], [2.051, 0.432, 12.188], [7.52, 7.765, 15.055], [10.175, 0.902, 15.365], [4.253, 0.706, 15.329], [2.007, 10.297, 13.879], [5.038, 8.778, 15.04]]}, "run_times": ["melt and quench of 2 cells with the learned potential PET-MAD, 64 runs (169 atoms): 2,236 to 5,344 s each on 4 vCPUs (AMD EPYC, Intel Xeon).", "r²SCAN relaxation, 127 runs (169 atoms): 127 to 1,087 s each on 16 vCPUs (AMD EPYC, Intel Xeon).", "HSE06 single point, 4 runs (169 atoms): 777 to 958 s each on 16 vCPUs (Intel Xeon)."]}